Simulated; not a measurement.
{"formula": "Yb2Ni12P7", "space_group": "P-6", "property": "relaxed structure and ground state", "method": {"name": "RPBE", "program": "dft", "in_general": "The crystal is relaxed with density functional theory in a plane-wave PAW code, using RPBE, a GGA functional, with spin. DFT starts from a learned potential's guess (PET-MAD or PET-OMat) where that lies near the starting structure, and from the starting structure too where the guess goes far. A few collinear magnetic orders are tried wherever a moment survives, and the relaxation keeps the starting symmetry unless such an order lowers it. All this is at 0 K, for perfectly ordered crystals, without zero-point energy, spin–orbit coupling, a Hubbard U or long-range dispersion forces."}, "notes": ["Yb's 4f electrons are in the valence. Functionals often place such levels poorly, and we haven't tested RPBE on them."], "values": {"volume_Å3_per_atom": 12.72, "density_g_per_cm3": 7.88, "formation_energy_eV_per_atom": -0.683, "band_gap_eV": 0.0, "magnetic_order": "none"}, "structure": {"cell": {"a": 9.137, "c": 3.694}, "sites": [["Yb", "1a", 0, 0, 0], ["Yb", "1d", "1/3", "2/3", 0.5], ["Ni", "3j", 0.098, 0.3921, 0], ["Ni", "3j", 0.3924, 0.2141, 0], ["Ni", "3k", 0.0489, 0.7633, 0.5], ["Ni", "3k", 0.5437, 0.1198, 0.5], ["P", "1e", "2/3", "1/3", 0], ["P", "3j", 0.0774, 0.6292, 0], ["P", "3k", 0.2605, 0.0399, 0.5]], "relaxed_in": "RPBE", "starting_structure": "a calculated one from the Materials Project", "before_relaxation": {"space_group": "P-6", "cell": {"a": 9.016, "c": 3.658}, "sites": [["Yb", "1a", 0, 0, 0], ["Yb", "1d", "1/3", "2/3", 0.5], ["Ni", "3j", 0.1019, 0.394, 0], ["Ni", "3j", 0.3903, 0.2104, 0], ["Ni", "3k", 0.0469, 0.764, 0.5], ["Ni", "3k", 0.5464, 0.1195, 0.5], ["P", "1e", "2/3", "1/3", 0], ["P", "3j", 0.0746, 0.6274, 0], ["P", "3k", 0.2617, 0.0375, 0.5]]}}, "notes_on_the_results": {"notes": ["Relaxed Yb₂Ni₁₂P₇: space group P-6, 21 atoms in the primitive cell, 12.72 Å³ per atom, 7.88 g/cm³", "Neighbours: Yb1 has 6 P at 2.89 Å and 12 Ni (6 at 3.04, 3 at 3.11 and 3 at 3.23 Å) [YbP₆ trigonal prism; 3 more P at 3.79 Å]. Yb2 has 6 P at 2.86 Å and 9 Ni (6 at 2.99 and 3 at 3.13 Å) [YbP₆ trigonal prism; 3 more P at 3.79 Å]. Ni1 and Ni3 have 4 P at 2.27 to 2.36 Å, 5 Ni at 2.53 to 2.83 Å and 3 Yb at 2.99 to 3.23 Å [NiP₄ tetrahedron, angles 104 to 113°]. Ni2 has 4 P (1 at 2.18, 1 at 2.24 and 2 at 2.34 Å), 7 Ni at 2.53 to 2.72 Å and 1 Yb at 3.11 Å [NiP₄ tetrahedron, angles 99 to 114°]. Ni4 has 5 P (1 at 2.31, 2 at 2.51 and 2 at 2.61 Å) and 9 Ni at 2.69 to 2.94 Å. P1 has 9 Ni (3 at 2.18 and 6 at 2.51 Å) [PNi₉ tricapped trigonal prism]. P2 has 7 Ni (5 at 2.24 to 2.30 and 2 at 2.61 Å) and 2 Yb at 2.86 Å. P3 has 7 Ni at 2.29 to 2.36 Å and 2 Yb at 2.89 Å. The shortest Yb–Yb distance is 3.69 Å.", "Formation energy: −0.683 eV per atom, from fcc Yb (space group Fm-3m), ferromagnetic fcc Ni (space group Fm-3m) and black P (space group Cmce; measured enthalpies usually start from red P or else from white P, which lies higher).", "Magnetism: no moments. No lower state came from starting with parallel or opposed spins.", "Band gap (RPBE): none, so it is a metal. The density of states at the Fermi level, averaged over about 0.1 eV, is 0.84 per eV per atom."]}, "run_times": {"this_calculation": ["RPBE single point, 11 runs (21 atoms): from 20 s (160 k-points, light settings) to 12 min (160 k-points, spin-polarised, light settings) on 4 vCPUs, summing to 65 min.", "RPBE single point, 4 runs: from 29 s (21 atoms, 468 k-points) to 7.2 min (21 atoms, 160 k-points, spin-polarised, light settings) on 16 vCPUs, summing to 17 min.", "RPBE relaxation (21 atoms, 250 k-points, 7 steps): 2.7 min on 16 vCPUs (Intel Xeon).", "RPBE single point with band energies (21 atoms, 275 k-points, bands at 132 k-points): 54 s on 16 vCPUs (AMD EPYC).", "Together these used 9.9 vCPU-hours."]}}